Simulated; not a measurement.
{"material": "amorphous Ti₅₆Ta₁₈Si₁₄Zr₁₂", "nominal_atomic_percent": {"Si": 14.0, "Ta": 18.0, "Ti": 56.0, "Zr": 12.0}, "how_its_cells_were_made": "The learned potential PET-MAD-S 1.6 cooled 6 melts of about 100 atoms (starting temperature 2300 to 2700 K) at 26 to 30 K/ps, with its pressure corrected to DFT's, to 45% of their starting temperature, and then to 300 K in a few ps. VASP, in r²SCAN at one k-point, without spin, then relaxed each glass's atoms and volume at 0 K. So fast a quench leaves more disorder than a real glass has, and the composition may really crystallise or unmix.", "cell": "Number 4 of 6. One cell's values scatter about the glass's.", "atoms_in_the_cell": {"Si": 14, "Ta": 18, "Ti": 56, "Zr": 12}, "structure": {"method": "A learned potential's quench, relaxed in r²SCAN by VASP.", "cubic_cell_side_angstrom": 12.073, "positions_angstrom": {"Si": [[6.3, 8.03, 11.9], [1.3, 5.97, 8.13], [10.65, 2.25, 5.63], [7.98, 11.69, 4.52], [0.3, 11.71, 6.64], [6.36, 8.45, 6.36], [3.64, 10.97, 5.39], [5.24, 6.13, 5.9], [2.29, 2.83, 5.85], [6.15, 2.29, 3.54], [10.7, 9.11, 9.52], [8.47, 0.61, 1.12], [4.32, 5.43, 9.81], [8.27, 5.79, 8.93]], "Ta": [[2.76, 5.49, 5.81], [3.08, 10.59, 9.85], [0.43, 10.58, 2.32], [8.6, 8.53, 7.92], [0.09, 11.43, 9.27], [9.03, 6.89, 3.49], [9.55, 5.12, 11.13], [11.18, 8.75, 3.85], [3.53, 7.35, 7.94], [3.77, 8.34, 5.22], [9.34, 10.51, 2.42], [1.13, 8.5, 9.38], [2.15, 3.94, 3.47], [11.15, 0.76, 1.79], [9.74, 3.86, 7.7], [10.22, 11.93, 11.44], [1.77, 1.83, 1.6], [5.01, 0.3, 9.34]], "Ti": [[9.66, 4.47, 4.73], [8.84, 7.86, 1.05], [11.99, 4.36, 0.54], [2.08, 9.84, 7.3], [8.68, 9.18, 5.13], [1.93, 6.12, 10.64], [2.69, 3.66, 11.67], [11.54, 7.26, 1.54], [4.02, 8.03, 10.53], [11.43, 7.0, 11.12], [9.8, 2.59, 0.08], [6.73, 6.08, 1.62], [0.7, 1.2, 4.48], [4.67, 3.57, 5.21], [1.3, 10.2, 4.79], [6.19, 7.29, 8.77], [7.38, 10.89, 6.95], [11.1, 9.52, 6.95], [1.79, 7.65, 3.37], [1.09, 7.67, 6.16], [0.33, 1.98, 7.76], [2.41, 1.34, 10.06], [6.41, 7.48, 3.98], [4.79, 10.15, 7.55], [7.78, 10.31, 0.08], [1.95, 5.81, 1.32], [5.92, 10.2, 4.53], [4.35, 8.15, 2.06], [10.65, 11.53, 4.58], [10.56, 7.05, 5.82], [6.22, 0.03, 2.2], [7.09, 0.68, 11.08], [4.79, 10.23, 0.06], [4.35, 3.4, 1.94], [6.73, 5.48, 10.99], [9.82, 0.14, 7.08], [9.41, 4.86, 1.85], [5.13, 2.91, 10.45], [7.9, 3.23, 9.95], [4.41, 5.88, 0.36], [7.31, 1.2, 8.35], [6.72, 9.33, 2.17], [4.18, 0.97, 0.19], [8.84, 10.93, 9.39], [10.8, 6.64, 8.46], [4.2, 5.88, 3.34], [10.99, 9.56, 0.04], [11.54, 3.17, 3.13], [11.87, 5.76, 3.51], [10.06, 1.54, 9.35], [6.28, 9.88, 9.89], [0.13, 1.73, 11.3], [7.03, 4.69, 3.84], [2.76, 3.75, 8.36], [1.36, 11.55, 12.04], [8.61, 7.91, 10.49]], "Zr": [[2.83, 0.64, 7.3], [3.44, 10.73, 2.51], [7.9, 2.52, 6.05], [7.0, 3.07, 0.91], [0.11, 4.46, 6.21], [11.93, 4.09, 9.62], [5.67, 0.74, 5.83], [5.92, 4.3, 7.9], [8.93, 1.9, 3.36], [1.9, 8.69, 0.28], [7.92, 6.13, 6.3], [3.56, 1.24, 3.85]]}}, "density": {"method": "The volume that VASP's r²SCAN gave after the learned potential's quench.", "known_error": "Against 31 measured amorphous metals it was 3% high on average, and its root-mean-square error in a change was 9%.", "g_per_cm3": 7.01}, "resistivity": {"method": "Calculated by the Kubo–Greenwood formula, in r²SCAN without spin, by our plane-wave PAW DFT code, at 500 eV on a shifted 3×3×3 mesh. The formula's delta function is broadened to a half-width of 0.1 eV at 1/e of its height. The conductivity is averaged over the axes. The structure is VASP's relaxed one, with no thermal motion, so the temperature enters only by the Fermi function. Spin–orbit coupling, localisation beyond the cell, and a real sample's impurities, voids and surfaces are left out.", "known_error": "It narrowly missed our bar on 93 measured amorphous metals with under 40% of Mn, Fe and Co. It was about 10% low on average, and the root-mean-square error of the logarithm was 26% (32% among films), against 53% for one constant. By a split made afterwards, the 71 that are based on transition metals give 21% against 28%, with 83% of clearly different pairs in the right order, where our bar is 85%. All ten that measure over 300 µΩ cm came out at 0.4 to 0.7 of that. Only one of the 93 held nitrogen, and none was a boride or phosphide of an early transition metal.", "cautions": ["Some of these results are doubtful; see the notes after them."], "at_300_k_microohm_cm": 176.0, "at_other_broadenings_microohm_cm": {"0.05 eV": 183.0, "0.2 eV": 170.0, "0.4 eV": 163.0}, "notes_on_the_results": {"cautions": ["In this cell, Bragg reflections are stronger than in most of our glasses, and such partial order can lower the resistivity.", "In this cell, the program found no broadening at which the conductivity is level at 300 K.", "Among the checked alloys that were calculated at 100 to 200 µΩ cm, one constant did as well as this method (22%), so a small difference from another such alloy may not be real."]}}, "density_of_states": {"method": "Our sums over the same levels, in r²SCAN without spin, by our plane-wave PAW DFT code, each broadened by exp(−x²/s²) with s = 0.15 eV, and counting both spins.", "known_error": "It wasn't checked against measurements. A measured Sommerfeld coefficient is larger than the bare one, by the electrons' coupling to vibrations and spins.", "at_the_fermi_level_per_ev_and_atom": 1.0}, "run_times": ["r²SCAN ground state and Kubo–Greenwood sums in our DFT code (100 atoms): 286 s on 16 vCPUs (AMD EPYC)."]}